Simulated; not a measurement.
{"formula": "CaRhIr", "space_group": "Imma", "property": "band gap", "method": {"name": "HSE06, without phonons or spin–orbit coupling", "program": "dft", "known_error": "In our tests HSE06 closed several narrow gaps, of up to 0.3 eV, and an optical one of 0.75 eV. A zero can also be false where the real crystal has a lower symmetry."}, "structure": {"cell": {"a": 5.206, "b": 5.362, "c": 7.6}, "sites": [["Ca", "4e", 0, 0.25, 0.6233], ["Rh", "4a", 0, 0, 0], ["Ir", "4c", 0.25, 0.25, 0.25]], "relaxed_in": "r²SCAN", "starting_structure": "a calculated one from the Alexandria database"}, "values": {"band_gap_eV": 0.0, "band_gap_with_spin_orbit_eV": null}, "ground_state": {"method": "r²SCAN", "program": "dft", "energy_above_hull_meV_per_atom": 3, "band_gap_eV": 0.0, "band_gap_with_spin_orbit_eV": 0.0, "magnetic_order": "none"}, "notes_on_the_results": {"notes": ["HSE06 with spin–orbit coupling wasn't run, since so plain a metal would have no gap with it either."]}, "run_times": {"this_property": ["HSE06 single point with band energies (6 atoms, 5×5×5 k-mesh, bands at 11 k-points): 16 s on 16 vCPUs (AMD EPYC)."]}}